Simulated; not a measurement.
{"formula": "Rh8InSb2", "space_group": "Immm", "property": "relaxed structure and formation energy", "method": {"name": "r²SCAN", "program": "dft", "known_error": "On alloys and other crystals with few anions or none in our tests, it missed measured formation enthalpies by 0.05 eV per atom and volumes by 1.5% on average. Its competing phases and elements may have used any of our builds. Put on one zero, their energies agreed within 0.13 meV per atom in nine of ten, but about one magnetic run in fifty ended in another state."}, "notes": ["A learned potential took the relaxation's first steps, and DFT finished it. No distortion of lower symmetry was looked for, except any that an order of spins or orbitals brings, so the crystal may be unstable against one.", "The values with spin–orbit coupling rest on a further run, with no atom moved. All the others leave it out.", "The hull is built from a list of measured and predicted phases of these elements, in the same method. Most of those were relaxed by a learned potential and then loosely by DFT, which in a few left the potential's cell as it was.", "In our tests the cohesive energies of 22 transition metals missed by 0.4 eV per atom on average, and a compound carries its elements' errors in proportion.", "The states at the Fermi level are averaged over about 0.1 eV.", "A label such as Rh1 counts that element's sites, in the structure's order.", "The formation energy is relative to fcc Rh, tetragonal In and rhombohedral Sb.", "Our list of phases has no other structure of this formula, so none was compared."], "structure": {"cell": {"a": 4.04, "b": 7.247, "c": 12.052}, "sites": [["Rh", "4g", 0, 0.2643, 0], ["Rh", "4i", 0, 0, 0.1598], ["Rh", "8l", 0, 0.2457, 0.3307], ["In", "2b", 0, 0.5, 0.5], ["Sb", "4j", 0.5, 0, 0.3319]], "relaxed_in": "r²SCAN", "before_relaxation": {"source": "a calculated one from the Alexandria database", "space_group": "Immm", "cell": {"a": 4.114, "b": 7.19, "c": 12.215}, "sites": [["Rh", "4g", 0, 0.2768, 0], ["Rh", "4i", 0, 0, 0.1551], ["Rh", "8l", 0, 0.2394, 0.3323], ["In", "2b", 0, 0.5, 0.5], ["Sb", "4j", 0.5, 0, 0.3257]]}}, "values": {"formation_energy_eV_per_atom": -0.216, "energy_above_hull_meV_per_atom": 82, "cohesive_energy_eV_per_atom": 4.85, "band_gap_eV": 0.0, "states_at_fermi_level_per_eV_per_atom": 0.73, "unenhanced_sommerfeld_coefficient_mJ_per_K2_per_mol_of_atoms": 1.73, "density_g_per_cm3": 11.12, "volume_Å3_per_atom": 16.04, "magnetic_order": "none", "formation_energy_with_spin_orbit_eV_per_atom": -0.213, "band_gap_with_spin_orbit_eV": 0.0, "states_at_fermi_level_with_spin_orbit_per_eV_per_atom": 0.72, "dimensions_of_bonding": 3, "is_polar": false, "nearest_neighbours_Å": {"Rh–Sb": 2.65, "Rh–Rh": 2.72, "Rh–In": 2.75}, "neighbours": {"Rh1": "2 Sb at 2.65 Å, 7 Rh (2 at 2.72, 4 at 2.87 and 1 at 3.42 Å) and 2 In at 2.78 Å", "Rh2": "8 Rh (4 at 2.72 and 4 at 2.74 Å), 2 In at 2.79 Å and 2 Sb at 2.90 Å [cuboctahedron]", "Rh3": "3 Sb at 2.69 Å, 7 Rh at 2.72 to 2.87 Å and 1 In at 2.75 Å", "In": "12 Rh (4 at 2.75, 4 at 2.78 and 4 at 2.79 Å) [cuboctahedron]", "Sb": "10 Rh (2 at 2.65, 6 at 2.69 and 2 at 2.90 Å)"}, "shortest_distances_of_other_pairs_Å": {"In–Sb": 4.0}, "lowest_mixture_of_other_formulas": [{"formula": "Rh3Sb2", "space_group": "Cmcm", "share_of_atoms": 0.455, "formation_energy_eV_per_atom": -0.449, "structure_is_from": "our own calculations"}, {"formula": "Rh", "share_of_atoms": 0.364}, {"formula": "RhIn", "space_group": "Pm-3m", "share_of_atoms": 0.182, "formation_energy_eV_per_atom": -0.515, "structure_is_from": "the Materials Project"}], "energy_above_that_mixture_meV_per_atom": 82}, "notes_on_the_results": {"notes": ["No lower state came from starting with parallel or opposed spins."]}, "run_times": {"relaxation_and_ground_state": ["The learned potential PET-MAD, first guess at the structure, which DFT may not use (11 atoms): 9 s on 4 vCPUs (AMD EPYC).", "r²SCAN single point, 7 runs (11 atoms): from 19 s (192 k-points, light settings) to 62 s (192 k-points, spin-polarised, light settings) on 4 vCPUs (Intel Xeon), summing to 4.6 min.", "r²SCAN single point, 4 runs (22 atoms, 96 k-points, spin-polarised, light settings): 13 to 24 s each on 16 vCPUs, summing to 77 s.", "r²SCAN relaxation (11 atoms, 243 k-points, 7 steps): 8 s on 16 vCPUs (AMD EPYC).", "r²SCAN single point with band energies (11 atoms, 240 k-points, bands at 192 k-points): 28 s on 16 vCPUs (Intel Xeon).", "r²SCAN single point with density of states (11 atoms, 135 k-points, 1,080-point k-mesh for the density of states): 7 s on 16 vCPUs (AMD EPYC).", "r²SCAN+SOC single point with density of states (11 atoms, 135 k-points, 1,080-point k-mesh for the density of states): 63 s on 16 vCPUs (Intel Xeon).", "Together these used 68 vCPU-minutes."]}}